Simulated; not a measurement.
{"formula": "V3CrGa2C2", "space_group": "P3m1", "property": "magnetic moments under pressure", "method": {"name": "r²SCAN, from cells of slightly less and more volume with the shape and atoms relaxed, at 0 K", "program": "dft", "known_error": "In our tests of r²SCAN on three strongly magnetic metals, the net moment's fall with pressure was within 12% of the measured one in two of them, but three times too small in YFe₂, and in 29 crystals whose d ln m/d ln V was 1 or more, another meta-GGA found no magnetic order in half, and typically differed by a factor of two in the rest."}, "notes": ["The remaining notes are on the crystal's structure and ground state.", "r²SCAN puts the magnetic metals Cr, Fe and Co too low in energy beside many of their compounds, so one that has been made can seem unstable, most of all where that element is among its competing phases.", "r²SCAN can give a metal moments that are too large, or that the real one lacks, and can choose the wrong order."], "caution": "The crystal's structure or ground state is in some doubt; see the notes after the results.", "structure": {"cell": {"a": 2.91, "c": 12.779}, "sites": [["V", "1a", 0, 0, 0], ["V", "1a", 0, 0, 0.3288], ["V", "1b", "1/3", "2/3", 0.5013], ["Cr", "1b", "1/3", "2/3", 0.8296], ["Ga", "1a", 0, 0, 0.6664], ["Ga", "1b", "1/3", "2/3", 0.1642], ["C", "1c", "2/3", "1/3", 0.4152], ["C", "1c", "2/3", "1/3", 0.9133]], "relaxed_in": "r²SCAN", "starting_structure": "a calculated one from the Open Quantum Materials Database"}, "values": {"log_moment_slope_with_log_volume": 3.77, "hydrostatic_bulk_modulus_GPa": 170}, "ground_state": {"method": "r²SCAN", "program": "dft", "energy_above_hull_meV_per_atom": 27, "magnetic_order": "antiferromagnetic"}, "notes_on_the_results": {"notes": ["With 2% less and more volume (steps of 0.02 in ln V), and the shape and atoms relaxed, in the same magnetic order, the pressure changes by +3.54 and −3.26 GPa, which is a bulk modulus of 170 GPa. Each 1% of volume changes a by 0.34% and c by 0.31%.", "The integral of the spin density's size, which is 0.34 μB per atom, changes by −7.95% when squeezed and by +7.14% when stretched, so d ln m/d ln V is 3.77.", "The remaining notes are on the crystal's structure and ground state.", "A non-collinear magnetic order, of which none was calculated, is likely to be lower.", "In its magnetic order, a distortion shifts atoms by up to 0.01 Å, which is averaged out in the structure that is given."]}, "run_times": {"this_property": ["r²SCAN relaxation in a fixed cell, 9 runs (32 atoms, 280 k-points, spin-polarised): from 4.5 min (2 steps) to 7.8 min (4 steps) on 16 vCPUs (AMD EPYC), summing to 53 min."]}}